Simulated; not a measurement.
{"formula": "Ce6MnSi2S14", "space_group": "P3", "property": "refractive index and optical absorption", "method": {"name": "r²SCAN by independent particles, moved to HSE06's gap, without excitons, local fields, phonons or spin–orbit coupling", "program": "dft", "known_error": "We have no test on magnets, and in our tests on 54 other crystals with direct gaps over 1.2 eV, it missed the refractive index measured below the gap by 3% on average."}, "notes": ["Spin–orbit coupling, which is left out, splits a partly filled f shell, and may change the gap and this spectrum markedly.", "The onsets share the error of HSE06's gap. In our tests on 44 magnetic insulators of 3d metals, HSE06 missed the measured gap, mostly an edge of absorption, by 0.7 eV on average, and was usually too wide.", "The remaining notes are on the crystal's structure and ground state.", "r²SCAN leaves the 4f electron of trivalent Ce at the Fermi level, which can make an insulator a metal. A partly filled 4f shell has several states in r²SCAN, and a calculation can end in one that is up to 0.1 eV per atom above the lowest.", "r²SCAN can choose the wrong magnetic order, or give one to a crystal that really has none."], "caution": "Some of these results are doubtful; see the notes after them.", "structure": {"cell": {"a": 10.266, "c": 5.756}, "sites": [["Ce", "3d", 0.1245, 0.3573, 0], ["Ce", "3d", 0.3569, 0.2316, 0.4941], ["Mn", "1a", 0, 0, 0.7617], ["Si", "1b", "1/3", "2/3", 0.4151], ["Si", "1c", "2/3", "1/3", 0.9073], ["S", "1b", "1/3", "2/3", 0.7793], ["S", "1c", "2/3", "1/3", 0.2721], ["S", "3d", 0.0853, 0.2436, 0.5243], ["S", "3d", 0.1142, 0.5901, 0.2747], ["S", "3d", 0.2435, 0.1605, 1.0028], ["S", "3d", 0.5249, 0.1138, 0.7685]], "relaxed_in": "r²SCAN", "starting_structure": "a guess, made by putting other elements into another crystal's structure, and relaxing or resizing it with learned potentials"}, "values": {"refractive_index_at_long_wavelengths": 2.42, "electronic_permittivity": 5.83, "refractive_index_at_589_nm": 2.55, "refractive_index_at_589_nm_by_polarisation": {"across c": 2.54, "along c": 2.56}, "birefringence_at_long_wavelengths": 0.0, "birefringence_at_589_nm": 0.02, "abbe_number": null, "onset_of_direct_absorption_at_1_per_μm_eV": 2.4, "onset_above_band_gap_eV": 0.09, "onset_of_direct_absorption_at_10_per_μm_eV": 3.17, "direct_absorption_at_589_nm_per_μm": 0, "efficiency_of_an_ideal_solar_cell_0.5_μm_thick_by_direct_absorption_percent": 11.1}, "ground_state": {"method": "r²SCAN", "program": "dft", "energy_above_hull_meV_per_atom": 0, "magnetic_order": "ferromagnetic", "kind_of_order_is_decided_in_this_method": false}, "notes_on_the_results": {"notes": ["Every transition is moved up by 1.55 eV, which makes the least direct gap 2.37 eV, as in HSE06. The band gap in HSE06 is 2.30 eV, and without phonons nothing is absorbed between the two.", "The transition across r²SCAN's least direct gap, at K, is weak: its Kane energy 2|p|²/m is 0.03 eV, as a mean over polarisations (0.01 across c and 0.05 along c). That is summed over the 3 transitions within about 0.03 eV of the lowest. The first transition at that point whose mean Kane energy is 1 eV or more lies 2.38 eV higher.", "The polarisations' onsets lie close together: their spread, from where one reaches 1 per μm to where all do, is 0.06 eV.", "Up to 9 eV, the mean ε₂, smoothed by 0.1 eV, has peaks of 0.58 at 2.6 eV, 1.8 at 3.3 eV and 9.8 at 7.4 eV.", "The mean index rises by 0.0673 from 656 to 486 nm, for an Abbe number of 23.0, which doesn't count, since the crystal absorbs at or near those wavelengths.", "Sunlight (AM1.5G) offers 8.9 mA/cm² above the band gap of 2.30 eV, of which a film 500 nm thick on a mirror, with no reflection at its front, absorbs 6.0 by direct transitions. With only the radiative loss of a perfect absorber with that gap, a film's efficiency would be 11.1%. That is as uncertain as the absorption near the edge.", "The shift exceeds the gap that it corrects, so the strength of the absorption near the edge is uncertain. Where that absorption is strong, the index is uncertain too, even at long wavelengths. In a magnet one shift for all transitions is crude, and those within an ion's own shell, which colour many such crystals, are missing. r²SCAN misplaces the f levels of Ce, so the transitions from or to them are unreliable.", "The remaining notes are on the crystal's structure and ground state.", "The magnetic order is undecided, since the lowest states are too close to rank with confidence.", "The magnetic order is in doubt, since the runs that ranked the orders may have filled the orbitals differently.", "Beside the open 4f shell of trivalent Ce, the gap in r²SCAN usually opens at the 4f levels, and one of this size was typically a third of HSE06's in our tests."]}, "run_times": {"this_property": ["HSE06 single point with band energies (23 atoms, 16 k-points, bands at 4 k-points, spin-polarised): 74 min on 16 vCPUs (Intel Xeon).", "r²SCAN single point with independent-particle optics, with its SCF unconverged, 2 runs (23 atoms, 128 k-points, 175 empty bands, spin-polarised): 5.0 to 21 min each on 16 vCPUs.", "r²SCAN single point with independent-particle optics (23 atoms, 128 k-points, 175 empty bands, k·p interpolation between the k-points, spin-polarised): 36 min on 32 vCPUs (Intel Xeon).", "r²SCAN single point with independent-particle optics (23 atoms, 128 k-points, 1 k-point for the optics, 111 empty bands, spin-polarised): 17 min on 16 vCPUs (Intel Xeon).", "Together these used 50 vCPU-hours."]}}